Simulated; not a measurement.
{"series": "Crystals of Zn with 1 ligand bound by 1 C, 1 ligand bound by 2 C and 1 N", "what_changes": "the ligands, or the crystal's form", "about": "These values are gathered from the members' own records, and the series may have further members that aren't given here. A pair of members is compared in the methods that have both. The methods disagree on it if two put it in opposite orders, each by more than any stated margin, and it's otherwise too close to tell if one is within that margin. Signs are counted likewise. A percentage is null where the mean size is within the margin. Agreement between methods doesn't show that they're right.", "quantities": [{"quantity": "the static energy of sublimation, in kJ/mol", "methods_and_checks": ["Plane-wave PAW DFT in VASP 6.6.1, at 520 eV, without spin–orbit coupling. rev-vdW-DF2 relaxed the crystal, with its cell and in its starting symmetry unless a mode at Γ proved clearly unstable, and the free molecule. r²SCAN-D4, r²SCAN+rVV10 and, in all but the dearest crystals, PBE0-D4 are single points on those structures. The compound is taken to stay this crystal and to evaporate whole: melting, other crystal forms, the loss of a ligand and decomposition weren't calculated, so a value doesn't show that it can be sublimed. In a check against measurements, rev-vdW-DF2 met our marks for enthalpies and temperatures, but missed our mark for changes between like compounds. They're mostly halides, carbonyls, cyclopentadienyls and β-diketonates, with no amide or alkoxide. Some vibrations, single points and gases' shapes were redone after its first scores. On 69 measured crystals the enthalpy's mean error was 13% in rev-vdW-DF2, 13% in r²SCAN-D4, 19% in r²SCAN+rVV10 and 11% in PBE0-D4, with biases of +8%, +3%, +17% and +3%. Part of that is the measurements', as two of one compound differ by 13% on average, in the 39 that have several. In rev-vdW-DF2 the change between 92 like pairs was off by 14 kJ/mol (81% of its mean size), with the right sign in 40 of the 53 changes of 10 kJ/mol or more. On 29, the kelvins at which a measured pressure is reached were off by 8%, 12%, 8% and 12%, in that order of methods, and the pressures by a mean 1.0, 1.6, 1.0 and 1.7 powers of ten. For the 16 metal-organics, hypothetical packings included, log10 of the calculated pressure over the measured one averaged +1.2, +1.9, +0.1 and +2.4, and 9 M(acac)3's entropies of sublimation were 12 to 20% too high, which r²SCAN+rVV10's high enthalpies offset. Hypothetical packings were off by 24% in 25 enthalpies and 15% in 6 temperatures, in rev-vdW-DF2. The worst temperature, ZrBr4's, was off by -44%."], "members": [{"member": "Zn(C13H22N)(Et) (C13H22N is Cc1c(C)c(CCN(C)C)[c-](C)c1C; Et is C[CH2-]) in P2_1/c, COD 4080081", "note": "In the gas Zn–N is over 6% from the crystal's length, so the molecule's own bonding changes as it leaves.", "rev-vdW-DF2": 117.4, "r²SCAN-D4": 107.5, "r²SCAN+rVV10": 122.2}, {"member": "Zn(C14H24N)(Et) (C14H24N is Cc1c(C)c(C)[c-](CCCN(C)C)c1C; Et is C[CH2-]) in Pna2_1, COD 4082326", "note": "In the gas Zn–N is over 6% from the crystal's length, so the molecule's own bonding changes as it leaves.", "rev-vdW-DF2": 120.4, "r²SCAN-D4": 109.2, "r²SCAN+rVV10": 124.0, "PBE0-D4": 102.3}], "agreement": {"margin": 2.0, "all methods": {"on_each_member's_sign": {"agree": 2, "disagree": 0}, "on_each_pair's_order": {"agree": 0, "disagree": 0, "too_close_to_tell": 1}}, "r²SCAN-D4 against rev-vdW-DF2": {"on_each_member's_sign": {"agree": 2, "disagree": 0}, "on_each_pair's_order": {"agree": 0, "disagree": 0, "too_close_to_tell": 1}, "mean_difference": -10.6, "mean_absolute_difference_as_percent_of_the_mean_size": 8.9, "mean_absolute_difference_in_changes_between_members_as_percent_of_their_mean_size": 43.3}, "r²SCAN+rVV10 against rev-vdW-DF2": {"on_each_member's_sign": {"agree": 2, "disagree": 0}, "on_each_pair's_order": {"agree": 0, "disagree": 0, "too_close_to_tell": 1}, "mean_difference": 4.2, "mean_absolute_difference_as_percent_of_the_mean_size": 3.5, "mean_absolute_difference_in_changes_between_members_as_percent_of_their_mean_size": 40.0}}}]}